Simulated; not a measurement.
{"step": "TaCp(CO)4* → Ta(cyclo[CCHCHCHCH])(CO)4* + H*", "abbreviations": {"Cp": "cyclopentadienyl, C5H5"}, "face": "ε-TaN(10-11)", "about": "Part of a network of reactions for the thermal atomic layer deposition of TaN on itself. The slab was cut from the crystal at rev-vdW-DF2's lattice (a = 5.210, c = 2.913 Å), and is 9.2 Å thick, with its lowest 58% of atoms held and N outermost. In rev-vdW-DF2 it had the lowest surface energy of 12 endings with the film's own formula, of 4 low-index faces that aren't polar, each in its smallest cell. In rev-vdW-DF2's tests of this slab with Cl, CO and an adatom, a finer k-mesh than the energies' moved an energy of adsorption by up to 0.02 eV (0.7%), a wider cell (where the site was the same) by 0.006 eV (0.3%), and more held layers by 0.03 eV (1.1%), where the percentages are of those energies' mean size. Vibrations are taken on a rigid slab, so by the reduced mass the stretch of a bond to one of its N, other than H's, can be a quarter or more too low. The film is taken to be this form of the crystal, though it may grow in another, or be amorphous.", "method": "Plane-wave PAW DFT in our DFT code. rev-vdW-DF2 made the structures and vibrations, from starts that learned potentials proposed, and r²SCAN+rVV10, optB88-vdW and RPBE are single points on those structures. optB88-vdW is close kin to rev-vdW-DF2, so their agreement shows little, and RPBE has no dispersion, so it binds large fragments too weakly. A star marks what is adsorbed. Each fragment is alone in its cell on a clean face, where a film that grows is crowded and rough. Energies are electronic, with no zero-point energy unless they say so. The slab is Ta84N84, with its lowest 98 atoms held, in a cell of 1.96 nm² by 27.5 Å, with a dipole correction. Its k-mesh is 2×2 shifted for structures and 2×2 shifted for energies, which are extrapolated from a Gaussian smearing of 0.2 eV. Each energy had a search for lower electronic states. rev-vdW-DF2's also tested for a magnet, and the other methods have spin only where it found one. Wavenumbers are with the slab held still, so by the reduced mass the stretch of a bond to one of its atoms is too low, by up to about half where that atom is much the lighter. Reactants and products are each at their lowest found, and apart, from runs that aren't among those timed here. For a metal complex that any cycle doses, a whole silane, H2, O2, O3 and N2O, that is only among the forms in which it lands from the gas. Free molecules and solids were relaxed in rev-vdW-DF2 too, in cells and meshes of their own, and each method has one cutoff for them and the slab. Atoms count as bonded within 1.22 times the sum of their covalent radii plus 0.1 Å, and hollows of different stacking aren't told apart.", "search": "The learned potential PET-MAD began 18 scans and 40 guesses with the bonds half made, and refined the lowest, which it also tried at 24 other places. Another learned potential climbed from 32 copies of the lowest tops. DFT tried 3 of the lowest paths, and a lower one may exist. Moves between sites and conformers are taken to be faster than the step. One calculator jumped between all these structures, which is the likely cause of any warning on its trajectory's energy.", "known_errors": ["Against 15 barriers of small molecules on Ru, Rh, Ir and NiAl, derived from measurements (three are those of functionals that match molecular beams, one of them RPBE), the mean absolute error was 0.41 eV (46% of the mean size) in rev-vdW-DF2, 0.50 (55%) in r²SCAN+rVV10, 0.35 (39%) in optB88-vdW and 0.16 (18%) in RPBE. On average rev-vdW-DF2 put the 7 from the gas 0.56 eV (77%) too low, the 5 splittings on the surface 0.29 eV (31%) too low and the 3 recombinations 0.28 eV (22%) too high. In rev-vdW-DF2, 29 differences between them of over 0.2 eV (0.87 on average) were 58% off, and 86% had the right sign. So rev-vdW-DF2 missed our pass mark (0.2 eV and 25%, with differences under 50% off and 85% right in sign). RPBE met it. Trends between faces are barely tested. No measured case had a halogen, a precursor or a large ligand, or was on Mo or a silicide.", "In all 26 whole reactions that were checked against tabulated enthalpies (of metal halides, carbonyls and RuO₄), all four methods put the way from the gaseous precursor to the film too far uphill, by a mean 1.6 to 1.9 eV a molecule (47% to 57% of the mean size). Their spread doesn't show this error, and how it's shared among the steps is unknown.", "A random 162 steps were searched again on PET-MAD alone, about three times as hard and from another seed. In rev-vdW-DF2 its top was over 0.1 eV lower (about 14% of a typical barrier) in 24, and that much higher in 11. Only 10 of the lower ones were converged saddles that lead to the products, and those were at most 0.5 eV lower.", "As a test of the program alone, VASP made r²SCAN+rVV10 single points on the same structures for 1099 steps of smaller fragments without spin. Its barriers differed from our DFT code's by a mean 0.004 eV (0.6% of their mean size), and by at most 0.03."], "outcome": "The top is a saddle that was converged on DFT's forces, with a negative curvature along its mode. DFT relaxations from its two sides gave the structures before and after it. Those could stop at 0.05 eV/Å, so either may be a shelf and no true minimum.", "top_above_the_reactants_eV": {"rev-vdW-DF2": 0.65, "r²SCAN+rVV10": 0.75, "optB88-vdW": 0.71, "RPBE": 0.52, "range": "0.23 eV, 35% of their mean size (0.10 eV without RPBE)"}, "top_above_the_free_molecule_eV": {"rev-vdW-DF2": -3.12, "r²SCAN+rVV10": -3.64, "optB88-vdW": -3.19, "RPBE": -0.66, "range": "2.98 eV, 112% of their mean size (0.52 eV without RPBE)", "signs": "agree"}, "reaction_energy_eV": {"rev-vdW-DF2": -1.45, "r²SCAN+rVV10": -1.47, "optB88-vdW": -1.33, "RPBE": -1.0, "range": "0.47 eV, 36% of their mean size (0.14 eV without RPBE)", "signs": "agree"}, "rates": {"about": "By transition-state theory, at kT/h over the highest in free energy of the top and the two sides, with no tunnelling, diffusion or count of equivalent paths. Where two fragments meet, a constant is per site, and is to be multiplied by both coverages. The adsorbate's atoms vibrate harmonically on a rigid slab, with imaginary modes and those under 50 cm⁻¹ raised to that, which understates the entropy of what is loosely bound.", "°C": [200, 300, 400], "forward": {"rev-vdW-DF2_zero_point_change_to_the_top_eV": -0.11, "rev-vdW-DF2_prefactor_over_the_top_at_300_°C_per_s": "1.7e+13", "log10_rate_constant_per_s": {"rev-vdW-DF2": [7.4, 8.5, 9.2], "r²SCAN+rVV10": [6.3, 7.6, 8.5], "optB88-vdW": [6.8, 7.9, 8.8], "RPBE": [8.8, 9.6, 10.2], "range": [2.5, 2.0, 1.7], "range_without_RPBE": [1.1, 0.9, 0.7]}}, "backward": {"rev-vdW-DF2_zero_point_change_to_the_top_eV": -0.04, "rev-vdW-DF2_prefactor_over_the_top_at_300_°C_per_s": "2.4e+13", "log10_rate_constant_per_s": {"rev-vdW-DF2": [-8.6, -4.7, -2.0], "r²SCAN+rVV10": [-9.9, -5.7, -2.9], "optB88-vdW": [-8.0, -4.2, -1.5], "RPBE": [-2.5, 0.4, 2.3], "range": [7.4, 6.1, 5.2], "range_without_RPBE": [1.9, 1.5, 1.4]}}, "from_the_gas": {"about": "Of an ideal gas that is trapped at every collision, and then either leaves or takes this step, on 15 sites a nm².", "collisions_per_site_and_s_at_10_Pa": [4300.0, 3900.0, 3600.0], "log10_chance_per_collision": {"rev-vdW-DF2": [0.0, 0.0, 0.0], "r²SCAN+rVV10": [0.0, 0.0, 0.0], "optB88-vdW": [0.0, 0.0, 0.0], "RPBE": [0.0, -0.2, -0.8], "range": [0.0, 0.2, 0.8], "range_without_RPBE": [0.0, 0.0, 0.0]}}}, "in_rev-vdW-DF2": {"apart": {"TaCp(CO)4*": "Ta to 1 N and 2 Ta; C to 2 Ta; C to 1 Ta; C to 3 Ta; O to 2 Ta; O to 1 Ta", "Ta(cyclo[CCHCHCHCH])(CO)4*": "Ta to 2 N and 3 Ta; C to 1 Ta (×5); C to 2 Ta (×2); O to 2 Ta; O to 1 Ta", "H*": "H to 2 Ta"}, "along_the_path": {"before": {"eV_against_the_top_on_the_structures_mesh": -0.27, "parting_C4–H5_Å": 1.12, "bonded": "Ta to 1 N and 3 Ta; C to 1 Ta; H to 1 Ta; C to 2 Ta (×2); O to 1 Ta (×2)"}, "top": {"eV_against_the_top_on_the_structures_mesh": 0.0, "parting_C4–H5_Å": 1.4, "bonded": "Ta to 1 N and 3 Ta; C to 1 Ta; H to 1 Ta; C to 2 Ta (×2); O to 1 Ta (×2)"}, "after": {"eV_against_the_top_on_the_structures_mesh": -0.97, "parting_C4–H5_Å": 2.38, "bonded": "Ta to 1 N and 3 Ta; C to 1 Ta; H to 2 Ta; C to 2 Ta (×2); O to 1 Ta (×2)"}}, "at_the_top": {"bonds_to_the_slab_Å": {"Ta1–N(s)": [2.07], "Ta1–Ta(s)": [3.34, 3.37, 3.44], "C4–Ta(s)": [2.27], "H5–Ta(s)": [1.97], "C14–Ta(s)": [2.13, 2.32], "O15–Ta(s)": [2.11], "C18–Ta(s)": [2.3, 2.57], "O19–Ta(s)": [2.09]}, "own_bonds_Å": {"Ta1–C2": 2.37, "Ta1–C4": 2.43, "C2–C4": 1.45, "C4–H5": 1.4, "Ta1–C6": 2.5, "C4–C6": 1.44, "Ta1–C8": 2.47, "C6–C8": 1.42, "Ta1–C10": 2.41, "C2–C10": 1.43, "C8–C10": 1.42, "Ta1–C12": 2.09, "C12–O13": 1.15, "Ta1–C14": 2.57, "C14–O15": 1.31, "Ta1–C16": 2.07, "C16–O17": 1.16, "Ta1–C18": 2.35, "C18–O19": 1.28}, "bader_charge_e": -1.75, "bader_charges_e": {"Ta1": 1.96, "C2": -0.17, "C4": -0.4, "C6": -0.11, "C8": -0.13, "C10": -0.14, "C12": 0.81, "O13": -1.09, "C14": -0.16, "O15": -1.13, "C16": 0.73, "O17": -1.11, "C18": 0.13, "O19": -1.13}, "work_function_eV": {"clean": 4.27, "with_it": 4.21}, "d_band_centre_of_the_bonded_atoms_when_clean_eV": 0.88, "largest_move_of_a_slab_atom_Å": 0.19, "wavenumbers_cm-1": "1082i 30 40 53 66 75 88 113 124 131 154 169 201 250 287 321 329 343 371 382 395 403 404 417 429 445 481 489 531 561 576 633 722 802 810 828 839 850 894 993 1020 1049 1093 1172 1216 1277 1277 1317 1373 1394 1447 1909 1979 3125 3128 3138 3150", "structure_Å": "Ta1 0.00 0.00 1.93; C2 0.69 -2.16 2.64; H3 1.71 -2.50 2.47; C4 -0.42 -2.39 1.74; H5 -0.19 -3.54 0.97; C6 -1.58 -1.88 2.41; H7 -2.60 -1.87 2.02; C8 -1.20 -1.31 3.65; H9 -1.87 -0.85 4.37; C10 0.20 -1.49 3.81; H11 0.78 -1.23 4.69; C12 -0.92 1.58 2.94; O13 -1.47 2.47 3.43; C14 -2.20 0.47 0.68; O15 -3.39 0.50 1.23; C16 1.75 0.53 2.90; O17 2.71 0.80 3.50; C18 1.29 1.76 1.06; O19 1.47 2.92 1.56; Ta(s) -1.18 0.60 -1.17; Ta(s) 2.11 0.18 -0.79; Ta(s) -0.23 -2.26 -0.52; N(s) 0.32 -0.34 -0.09; Ta(s) -3.83 1.62 -0.50; Ta(s) 1.81 3.41 -0.45"}}, "notes": ["Whatever has over nine atoms other than H is in a wider cell than the rest. Each energy is taken against its own cell's clean slab."], "doubts": ["Some of these results are doubtful; see the notes after them."], "notes_on_the_results": {"doubts": ["Ta(cyclo[CCHCHCHCH])(CO)4* has a ring that lies on the slab, and holds its Ta by only one carbon, so it's well on the way to splitting."]}, "run_times": ["a search for a fragment's poses with the learned potential PET-MAD (187 atoms): 2,506 s on 16 vCPUs (AMD EPYC).", "a search for a step's saddles with the learned potential PET-MAD (187 atoms): 2,852 s on 16 vCPUs (Intel Xeon).", "rev-vdW-DF2 search for a saddle and its ends in our DFT code, with the learned potential PET-MAD choosing the steps, 2 runs (187 atoms): 6,145 to 23,176 s each on 16 vCPUs (AMD EPYC, Intel Xeon).", "rev-vdW-DF2 relaxation of a slab in our DFT code (168 atoms): 202 s on 16 vCPUs (Intel Xeon).", "a run of our DFT code that needed more memory, 2 runs (168 to 187 atoms): 312 to 416 s each on 16 vCPUs (AMD EPYC).", "rev-vdW-DF2 single point on a slab in our DFT code, with a search for lower electronic states, 2 runs (168 to 187 atoms): 890 to 1,939 s each on 32 vCPUs (AMD EPYC, Intel Xeon).", "r²SCAN+rVV10 single point on a slab in our DFT code, with a search for lower electronic states, 2 runs (168 to 187 atoms): 553 to 1,000 s each on 16 vCPUs (AMD EPYC, Intel Xeon).", "optB88-vdW single point on a slab in our DFT code, with a search for lower electronic states, 2 runs (168 to 187 atoms): 303 to 496 s each on 16 vCPUs (Intel Xeon).", "RPBE single point on a slab in our DFT code, with a search for lower electronic states, 2 runs (168 to 187 atoms): 289 to 431 s each on 16 vCPUs (AMD EPYC, Intel Xeon).", "rev-vdW-DF2 single point on a slab in our DFT code, with a search for lower electronic states (168 atoms): 192 s on 16 vCPUs (AMD EPYC).", "searches for saddles and their ends with a learned potential, and not DFT (187 atoms): 38 s on one shared H100.", "rev-vdW-DF2 force constants of an adsorbate by finite differences in our DFT code, 4 runs (187 atoms): 2,094 to 3,962 s each on 16 vCPUs (AMD EPYC)."]}